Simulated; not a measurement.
{"fragment": "SiH4", "formula": "SiH4", "covered_by": "F*, 24 in the cell, or 15.7 a nm²", "face": "TaSi₂(10-12)", "about": "Part of a network of reactions for the thermal atomic layer deposition of TaSi2 on itself. The slab was cut from the crystal at rev-vdW-DF2's lattice (a = 4.800, c = 6.586 Å), and is 7.6 Å thick, with its lowest 52% of atoms held and Si outermost. In rev-vdW-DF2 it had the lowest surface energy of 24 endings of 6 low-index faces that aren't polar, each in its smallest cell, at chemical potentials midway between those of the film's equilibria with its two neighbouring solids. In rev-vdW-DF2's tests of this slab with Cl, CO and an adatom, a finer k-mesh than the energies' moved an energy of adsorption by up to 0.009 eV (0.6%), a wider cell (where the site was the same) by 0.01 eV (0.7%), and more held layers by 0.06 eV (3.8%), where the percentages are of those energies' mean size.", "method": "Plane-wave PAW DFT in our DFT code. rev-vdW-DF2 made the structures and vibrations, from starts that learned potentials proposed, and r²SCAN+rVV10, optB88-vdW and RPBE are single points on those structures. optB88-vdW is close kin to rev-vdW-DF2, so their agreement shows little. RPBE has no dispersion, so it binds large fragments too weakly, to the slab and to each other. A star marks what is adsorbed. Energies are electronic, with no zero-point energy unless they say so. PET-MAD ran with D3 dispersion. The slab is Ta27Si60, with its lowest 45 atoms held, in a cell of 1.53 nm² by 27.5 Å, with a dipole correction. Its k-mesh is 2×2 shifted for structures and 3×3 shifted for energies, which are extrapolated from a Gaussian smearing of 0.2 eV. Each energy had a search for lower electronic states. rev-vdW-DF2's also tested for a magnet, and the other methods have spin only where it found one. In a bond or a structure the slab's atoms are marked (s) and the layer's (l), and z is from the slab's highest atom under the layer alone. Atoms count as bonded within 1.22 times the sum of their covalent radii plus 0.1 Å, and hollows of different stacking aren't told apart. Wavenumbers are with the slab held still, so by the reduced mass the stretch of a bond to one of its atoms is too low, by up to about half where that atom is much the lighter. The layer is held still too, so the stretch of a heavy atom's bond to one of its light atoms can be several times too low. The layer's copies are spectators, and whatever the equation names is added to them. Every structure has that same count, which stay whole on the slab but are arranged anew, and its energy is taken against the layer alone, as its own search arranged it, which needn't be the lowest way. What is added can squeeze the spectators into the rest of a small cell, which can cost more than on a wide face at this coverage. Only a metal atom that is added, bare or in a complex, may bond to spectators, and not if one of its ligands is their like. Any other bond to one counts as another species, and so as another step. Whether such a layer would form, or last at a process's temperature, isn't tested here.", "the_layer_alone_in_rev-vdW-DF2": {"copies_by_their_bonds": {"F to 1 Si": 12, "F to 1 Si and 1 Ta": 11, "F to 2 Si": 1}, "it_rebuilds_the_face": "It moves atoms of the slab by up to about 1.8 Å."}, "known_errors": ["Against 9 binding energies of H, O and small molecules on Ru, Rh and Ir, derived from measurements, the mean absolute error was 0.33 eV (29% of the mean size) in rev-vdW-DF2, 0.49 (43%) in r²SCAN+rVV10, 0.33 (29%) in optB88-vdW and 0.29 (25%) in RPBE. In rev-vdW-DF2, all of them were too strong. RPBE's error is mostly that of NH₃ and two alkanes, which it binds too weakly or not at all. In rev-vdW-DF2, 7 differences between them of over 0.2 eV (0.61 on average) were 25% off, and 100% had the right sign. So rev-vdW-DF2 missed our pass mark (0.2 eV and 25%, with differences under 50% off and 85% right in sign). Trends between faces are barely tested. No measured case had a halogen, a precursor or a large ligand, or was on Mo or a compound.", "That check is of clean faces. Among spectators only two values were checked, water's binding among O on Ru and CO's barrier to burning among O on Rh (with 0.44 of a layer, against the measured 0.5), and the mean absolute error was 0.18 eV (20% of the mean size) in rev-vdW-DF2, 0.33 (37%) in r²SCAN+rVV10, 0.18 (21%) in optB88-vdW and 0.27 (30%) in RPBE. These are too few for a pass.", "A lower arrangement may exist. A fragment that is no step's reactant has seldom had such a start.", "Of 161 random states and tops on covered faces, a search twice as long from another seed found one lower by over 0.1 eV for 29 (18%), by 1.12 eV at most, and only a higher one for 25. It found one for 1 of the 2 that had none.", "In 14 random cases with no spin in the narrower cells, VASP's r²SCAN+rVV10 gave the saddles' heights over their two ends within 0.008 eV of this program's on average (1.0% of their mean size), and 0.04 eV at worst."], "search": "The learned potential PET-MAD relaxed 112 starts, and then 144 changes to the lowest. The starts brought the free molecule down onto the layer or into a hole in it, or took its poses from the clean face, so a lower form may lie behind a barrier. One more had DFT's state on the clean face, held while the spectators settled. Some were set aside, as it broke up (23 starts); one of the slab's atoms left its site (14 starts); a spectator rose out of contact with the slab (1 start); it bonded to a spectator (1 start). Another learned potential relaxed the lowest again. DFT relaxed 7 of the proposed structures.", "reaction": "SiH4(g) → SiH4*", "its_energy_eV": {"covered": {"rev-vdW-DF2": -0.27, "r²SCAN+rVV10": -0.29, "optB88-vdW": -0.35, "RPBE": 0.19, "range": "0.54 eV, 196% of their mean size (0.08 eV without RPBE)", "signs": "differ, but only by RPBE's"}, "clean": {"rev-vdW-DF2": -0.81, "r²SCAN+rVV10": -0.91, "optB88-vdW": -0.65, "RPBE": -0.19}}, "rise_from_the_clean_face_eV": {"rev-vdW-DF2": 0.55, "r²SCAN+rVV10": 0.62, "optB88-vdW": 0.3, "RPBE": 0.38, "range": "0.32 eV, 69% of their mean size (0.32 eV without RPBE)", "signs": "agree"}, "in_rev-vdW-DF2": {"bonded": "no bond to the slab", "bonded_on_the_clean_face": "Si to 1 Si and 2 Ta; H to 1 Ta (×2)", "bonds_to_the_slab_Å": "none, and the nearest contact is 2.19 Å", "own_bonds_Å": {"Si1–H2": 1.49, "Si1–H3": 1.52, "Si1–H4": 1.49, "Si1–H5": 1.49}, "bader_charge_e": 0.08, "bader_charges_e": {"Si1": 2.61, "H2": -0.63, "H3": -0.63, "H4": -0.63, "H5": -0.64}, "work_function_eV": {"the_layer_alone": 6.19, "with_it": 5.92}, "wavenumbers_cm-1": "43 62 76 103 219 330 852 872 901 927 949 1915 2181 2200 2210", "to_the_nearest_spectators_Å": ["Si1–F(l) 3.25", "Si1–F(l) 3.39", "Si1–F(l) 3.45"], "structure_Å": "Si1 0.00 0.00 2.04; H2 0.20 -1.38 2.56; H3 0.40 0.00 0.57; H4 0.87 0.99 2.72; H5 -1.43 0.41 2.09; F(l) 3.03 -0.93 1.32; F(l) 0.90 -2.29 -0.30; F(l) -1.26 1.20 -0.94"}, "notes": ["SiH4* is bound differently on the clean face (Si to 1 Si and 2 Ta; H to 1 Ta (×2)), so the two faces' values are of unlike states."], "doubts": ["Some of these results are doubtful; see the notes after them."], "notes_on_the_results": {"doubts": ["SiH4*, with the layer, moves an atom of the slab by about 1.91 Å, so it doesn't simply lie on the face as that was cut.", "In rev-vdW-DF2 3 of 7 starts of SiH4* didn't stay as they were. The lowest of those became SiH3* + H*, 0.47 eV above the given state, which may be short-lived.", "On PET-MAD 31 of 112 starts of SiH4* broke up, so it may split where it reaches the slab, as most of those starts put it in a ready hole in the layer. Its state is only the lowest that stayed whole.", "In rev-vdW-DF2 2 of 4 starts of SiH4* on the clean face didn't stay as they were. The lowest of those became SiH3* + H*, 0.23 eV above the given state, which may be short-lived."]}, "run_times": ["a search for a fragment's layers with the learned potential PET-MAD (123 atoms): 4,101 s on 16 vCPUs (AMD EPYC).", "anneals by molecular dynamics, and relaxations with a learned potential, and not DFT (111 atoms): 147 s on one shared H100.", "relaxations with a learned potential, and not DFT, 2 runs (111 to 116 atoms): 2 s each on one shared H100.", "rev-vdW-DF2 relaxation of a slab in our DFT code, 12 runs (111 to 116 atoms): 88 to 667 s each on 16 vCPUs (AMD EPYC, Intel Xeon).", "rev-vdW-DF2 single point on a slab in our DFT code, with a search for lower electronic states, 8 runs (111 to 116 atoms): 29 to 1,002 s each on 16 vCPUs (AMD EPYC, Intel Xeon).", "a search for a fragment's poses with the learned potential PET-MAD (92 atoms): 251 s on 16 vCPUs (AMD EPYC).", "a search for a fragment's poses among spectators with the learned potential PET-MAD (116 atoms): 3,296 s on 16 vCPUs (Intel Xeon).", "a search for spectators' places around a held fragment with the learned potential PET-MAD (116 atoms): 692 s on 16 vCPUs (Intel Xeon).", "r²SCAN+rVV10 single point on a slab in our DFT code, with a search for lower electronic states, 5 runs (111 to 116 atoms): 188 to 655 s each on 16 vCPUs (AMD EPYC, Intel Xeon).", "optB88-vdW single point on a slab in our DFT code, with a search for lower electronic states, 5 runs (111 to 116 atoms): 57 to 83 s each on 16 vCPUs (AMD EPYC).", "RPBE single point on a slab in our DFT code, with a search for lower electronic states, 5 runs (111 to 116 atoms): 60 to 164 s each on 16 vCPUs (AMD EPYC, Intel Xeon).", "rev-vdW-DF2 force constants of an adsorbate by finite differences in our DFT code (116 atoms): 515 s on 16 vCPUs (AMD EPYC).", "rev-vdW-DF2 relaxation with a molecule's height held in our DFT code, with the learned potential PET-MAD choosing the steps (116 atoms): 97 s on 16 vCPUs (AMD EPYC)."]}